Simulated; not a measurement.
{"formula": "Sr2Cu(SeO3)3", "space_group": "P-1", "property": "Bader charges", "method": {"name": "r²SCAN, with Bader's analysis of the density", "program": "our DFT code", "known_error": "In our tests on over 100 crystals, our DFT code's and VASP's mean charges of an element differed by 0.01 e in the median, and by about 0.3 e at most, in perchlorates, where our DFT code's match a calculation with all the electrons."}, "notes": ["Sites are numbered by element in the order of the structure's list, and are given only where an element's atoms differ by 0.05 e or more.", "A Bader charge is not an oxidation state: in a salt it's usually smaller, and in an alloy it also counts how the atoms share the space.", "Our own script averages the atoms' charges, and gives any maximum of the density on a bond between two like atoms of a non-metal or metalloid to those atoms.", "The remaining notes are on the crystal's structure and ground state.", "r²SCAN binds monovalent Cu in oxides too weakly against divalent Cu and the metal, by about 0.1 eV for each Cu atom in our test against measurement. So it makes Cu₂O unstable against CuO and Cu, though the real one is stable.", "r²SCAN can choose the wrong magnetic order, or give one to a crystal that really has none."], "caution": "The crystal's structure or ground state is in some doubt; see the notes after the results.", "values": {"mean_charges_e": {"Sr": 1.7, "Cu": 1.24, "Se": 2.02, "O": -1.19}, "charges_of_unlike_sites_e": {"O1": -1.22, "O2": -1.21, "O3": -1.17, "O4": -1.17, "O5": -1.2, "O6": -1.15, "O7": -1.19, "O8": -1.21, "O9": -1.17}, "mean_basin_volumes_Å3": {"Sr": 17.1, "Cu": 9.8, "Se": 15.6, "O": 14.8}}, "structure": {"cell": {"a": 7.206, "b": 7.774, "c": 8.646, "alpha": 102.58, "beta": 105.24, "gamma": 96.37}, "sites": [["Sr", "2i", 0.1223, 0.4858, 0.3066], ["Sr", "2i", 0.2594, 0.911, 0.1088], ["Cu", "2i", 0.4122, 0.6588, 0.7511], ["Se", "2i", 0.1328, 0.9183, 0.7031], ["Se", "2i", 0.2741, 0.3677, 0.912], ["Se", "2i", 0.3982, 0.2024, 0.5305], ["O", "2i", 0.0164, 0.1303, 0.183], ["O", "2i", 0.0309, 0.2945, 0.8529], ["O", "2i", 0.1598, 0.7025, 0.6157], ["O", "2i", 0.2717, 0.591, 0.9067], ["O", "2i", 0.3152, 0.399, 0.5597], ["O", "2i", 0.3331, 0.3794, 0.1194], ["O", "2i", 0.3469, 0.9937, 0.8559], ["O", "2i", 0.3764, 0.7525, 0.3337], ["O", "2i", 0.4422, 0.1847, 0.3431]], "relaxed_in": "r²SCAN", "starting_structure": "a calculated one from the Materials Project"}, "ground_state": {"method": "r²SCAN", "program": "our DFT code", "energy_above_hull_meV_per_atom": 3, "magnetic_order": "antiferromagnetic"}, "notes_on_the_results": {"notes": ["The remaining notes are on the crystal's structure and ground state.", "Without a U, the gap in r²SCAN of a compound with moments on an open d shell can be several times too narrow."]}, "run_times": {"this_property": ["Our DFT code, r²SCAN single point with Bader charges (60 atoms, 60 k-points, spin-polarised): 2.5 min on 16 vCPUs (AMD EPYC)."]}}